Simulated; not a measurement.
{"formula": "Tb7RuI12", "space_group": "R-3", "property": "magnetic moments under pressure", "method": {"name": "r²SCAN+rVV10, from cells of slightly less and more volume with the shape and atoms relaxed, at 0 K", "program": "our DFT code", "known_error": "In our tests of r²SCAN on three strongly magnetic metals, the net moment's fall with pressure was within 12% of the measured one in two of them, but three times too small in YFe₂, and in 29 crystals whose d ln m/d ln V was 1 or more, another meta-GGA found no magnetic order in half, and typically differed by a factor of two in the rest; none of those tests used our PAW files with 4f in the core."}, "notes": ["The values leave out spin–orbit coupling.", "The remaining notes are on the crystal's structure and ground state.", "Tb is calculated as trivalent, with its 4f electrons held in the core, so their moment and levels are left out. Its PAW file is pslibrary's, regenerated with an added f projector that was set by agreement with VASP.", "Without a U, r²SCAN+rVV10 can turn an insulating oxide or halide with moments into a metal.", "The ground state's values with spin–orbit coupling are our DFT code's without it, plus the changes that VASP finds in r²SCAN, since our DFT code can't add it with our PAW files that hold 4f electrons in the core.", "r²SCAN+rVV10 can give a metal moments that are too large, or that the real one lacks, and can choose the wrong order."], "caution": "Some of these results are doubtful; see the notes after them.", "values": {"log_moment_slope_with_log_volume": null, "hydrostatic_bulk_modulus_GPa": 21.0}, "structure": {"cell": {"a": 15.467, "c": 10.715}, "sites": [["Tb", "3a", 0, 0, 0], ["Tb", "18f", 0.0449, 0.1609, 0.3613], ["Ru", "3b", 0, 0, 0.5], ["I", "18f", 0.0156, 0.587, 0.1622], ["I", "18f", 0.0505, 0.1804, 0.838]], "relaxed_in": "r²SCAN+rVV10", "starting_structure": "a calculated one from the Materials Project"}, "ground_state": {"method": "r²SCAN+rVV10", "program": "our DFT code", "energy_above_hull_meV_per_atom": 3, "magnetic_order_without_4f_moments": "ferromagnetic", "kind_of_order_is_decided_in_this_method": false}, "notes_on_the_results": {"notes": ["With 2% less and more volume (steps of 0.02 in ln V), and the shape and atoms relaxed, in the same magnetic order, the pressure changes by +0.44 and −0.40 GPa, which is a bulk modulus of 21.0 GPa. Each 1% of volume changes a by 0.31% and c by 0.38%.", "The integral of the spin density's size, which is 0.07 μB per atom, changes by +3.52% when squeezed and by −0.55% when stretched. Those make no single slope, as where the spin state changes. The squeezed side alone gives a d ln m/d ln V of −1.76 and the stretched side −0.28, and neither counts as a result.", "Its elastic constants didn't settle whether the structure is mechanically stable, and these results are for it with its symmetry kept.", "The remaining notes are on the crystal's structure and ground state.", "The magnetic order is undecided, since a rougher run with opposed spins, which are slight within the atomic spheres, ended near or below parallel spins and wasn't followed up."]}, "run_times": {"this_property": ["Our DFT code, r²SCAN+rVV10 relaxation in a fixed cell, 7 runs (20 atoms, 5×5×5 k-mesh, spin-polarised): from 42 s (1 step) to 3.5 min (5 steps) on 16 vCPUs, summing to 12 min."]}}